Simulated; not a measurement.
{"formula": "ZnS", "space_group": "F-43m", "property": "point defect", "of": {"defect": "P on S's site"}, "method": {"name": "r²SCAN supercell at one k-point, searched from several starting structures in PBEsol, corrected for its size, and set against HSE06's band edges, with the energies of the states that are stable or nearly so from a larger supercell of 128 atoms", "program": "VASP 6.6.1, with our DFT code for the band edges and the permittivity, and pydefect 0.10.1 for the correction", "known_error": "Twenty-four acceptors' levels were 0.26 eV from measured ones on average, and mostly too deep, and localised holes were up to 0.8 eV too deep; formation energies were 0.5 eV off for Schottky and Frenkel pairs, nearly all in halides, and a like calculation of neutral oxygen vacancies was 0.8 eV off; those tests had no larger supercell, with which 21 acceptors' error fell from 0.22 to 0.16 eV."}, "notes": ["The remaining notes are on the crystal's structure and ground state.", "The gap in r²SCAN is typically 20 to 30% too narrow, by our tests."], "caution": "Some of these results are doubtful; see the notes after them.", "structure": {"cell": {"a": 5.39}, "sites": [["Zn", "4a", 0, 0, 0], ["S", "4c", 0.25, 0.25, 0.25]], "relaxed_in": "r²SCAN", "starting_structure": "a measured one from the Crystallography Open Database"}, "values": {"host_band_gap_eV": 3.37, "stable_charges": [2, 1, 0, -1], "transition_levels": [{"charges": "+2/+1", "above_valence_band_eV": 0.08, "below_conduction_band_eV": 3.29}, {"charges": "+1/0", "above_valence_band_eV": null, "below_conduction_band_eV": null}, {"charges": "0/-1", "above_valence_band_eV": 1.01, "below_conduction_band_eV": 2.36, "kind": "hole localised at the defect"}], "formation_energy_with_fermi_level_at_valence_band_top_eV": {"+3": 1.52, "+2": 1.04, "+1": 1.12, "0": 1.31, "-1": 2.33}, "formation_energy_with_fermi_level_in_mid_gap_eV": 0.64, "growth_for_these_energies": {"favours_the_defect": "most", "chemical_potentials_from_elements_at_0_K_eV": {"P": -0.4, "S": -1.77}, "in_equilibrium_with": ["solid ZnP₂ from the Materials Project", "solid Zn₃P₂ from the Materials Project"]}, "unpaired_electrons": {"+2": 1, "+1": 0, "0": 1, "-1": 0}}, "measured": ["Measured on ZnS (phase not stated): defect level above the valence band 0.55 eV (for P, acceptor).", "Measured on ZnS (phase not stated): defect level above the valence band 550 meV (for P, acceptor)."], "ground_state": {"method": "r²SCAN", "program": "our DFT code", "energy_above_hull_meV_per_atom": 0, "magnetic_order": "none"}, "notes_on_the_results": {"notes": ["Charges from +3 to −1 were calculated, in a supercell of 54 atoms whose images lie 11.4 Å apart. There, at one mean-value k-point, away from Γ, VASP relaxed 16 defect structures with PBEsol, and then, with r²SCAN, the best at each charge that the defect held. A relaxation stops, often at its first step in the second functional, once it is predicted to gain under 4 meV more in the first or 8 meV in the second, and that gain is counted. One that runs out of steps may have up to 50 meV left. The size correction (after Kumagai and Oba) uses a static permittivity of 8.5.", "Aligned by the mean electrostatic potential, HSE06's valence-band top lies 0.46 eV below r²SCAN's, and its conduction-band bottom 0.20 eV above r²SCAN's, whose gap is 2.71 eV with the supercell's settings. Unless it is said below, a deep level stays put while those edges move, so its depth changes by that edge's shift.", "With r²SCAN, VASP also relaxed the states that are stable or nearly so in a larger supercell, of 128 atoms whose images lie 15.2 Å apart, and corrected them likewise. That changed their energies by −0.06 eV at +2, −0.15 eV at +1, +0.09 eV at 0, +0.10 eV at 0 with the hole trapped and −0.01 eV at −1. The results include those changes, while the structures, the relaxation that follows a capture and any other state's energy are the first cell's. Counting from the valence-band top, the first cell alone gave (+2/0) unsettled at 0.05 eV; (0/−1) at 1.12 eV. A still larger cell might move (0/−1) by up to as much again, either way.", "The level (+1/0) isn't settled, since if the localised hole comes out too deep, it comes out too near the valence band. The crossing (+1/−1) doesn't depend on that, and lies 0.60 eV above the valence-band top. At the level (0/−1) the hole is localised on a single P (one with 4 Zn neighbours). Its energy is taken from the orbital that it empties, in the distorted cell with that orbital filled, since r²SCAN would spread it out, and moves with the valence-band top from r²SCAN to HSE06.", "At a charge of −1, it has 4 Zn at 2.26 Å, where S had 4 Zn at 2.33 Å. At a charge of +1, it has 1 S at 2.23 Å and 3 Zn at 2.32 Å, where S had 4 Zn at 2.33 Å, and lies 0.7 Å off the site, and one S atom has moved 0.9 Å towards the defect's site. At a charge of +2, with one unpaired electron and 34% of the atoms' spin on one P, it has 1 S at 2.15 Å and 3 Zn at 2.28 to 2.46 Å, where S had 4 Zn at 2.33 Å, and lies 0.9 Å off the site, and one S atom has moved 0.8 Å towards the defect's site. At a charge of 0 the defect has the localised hole. 32% of its orbital is on one P, with 21% in all on two Zn and 20% in all on two S nearby. The P's 4 bonds to Zn, of 2.26 Å, lengthen by between 0.02 and 0.13 Å.", "The following capture's numbers are only for information, and aren't settled, since the carrier is loosely trapped, and in GaN such a one's emission came out 0.8 eV too low. At a charge of 0 the defect can capture an electron from the conduction-band bottom, which frees 2.36 eV. The atoms then move, by 1.9 amu^½ Å in mass-weighted distance, and give 0.37 eV to phonons, so the emission peaks at 1.99 eV. Of that relaxation, 0.13 eV is the correction for the cell's size, mostly for the ions' polarisation beyond it. The motion and its forces are only those within the cell. By the forces that set off that motion, the phonons' mean energy is 32 meV, and so the Huang–Rhys factor is 11. That makes the band 0.26 eV wide at half its height in the cold, and 0.34 eV at 300 K. The two states' parabolas cross 2.7 eV up, which is the classical barrier to capture without light. Any error in HSE06's gap passes into these energies.", "That near the valence-band top, and at so high a charge, (+2/+1) may not lie in the gap at all, given the error of the correction for the cell's size.", "These numbers aren't settled, and are only for information. Counted from the valence-band top, the runs put the level (+1/0) at 0.19 eV.", "With the Fermi level less than 1.05 eV below the conduction-band bottom its energy is below zero, so it would form until it had pushed the Fermi level back.", "At a charge of +3, where it isn't stable, the last carriers may be the band's own, which only so small a cell holds near the defect. The size correction reaches 1.7 eV in the first supercell, so the energy at a charge of +3 is less sure. The level (+2/+1) lies inside r²SCAN's own valence band, and would leave the gap if it moved with that edge to HSE06's. In GaN, two holes that spread as far over their neighbours as this one still came out about 0.2 eV too deep in the larger supercell. The charge +1 is stable by only 0.05 eV, which is within this method's error, so it may not be stable at all. Only the nearest neighbours are listed, so longer bonds may be left out. HSE06 often makes so wide a gap too narrow, by a few tenths of an eV or, in the widest, by over 2 eV, so levels may lie further from one edge or both than is given, and one just inside the true gap may be missed. The edges' error also passes into the formation energies of charged states, and of those with a shallow or localised carrier."]}, "run_times": {"this_property": ["Our DFT code, r²SCAN single point (2 atoms, 6×6×6 k-mesh): 4 s on 4 vCPUs (AMD EPYC).", "Our DFT code, HSE06 single point (2 atoms, 6×6×6 k-mesh): 4 s on 16 vCPUs (AMD EPYC).", "Our DFT code, r²SCAN single point with band energies (2 atoms, 432 k-points, bands at 4 k-points): 3 s on 4 vCPUs (AMD EPYC).", "Our DFT code, r²SCAN DFPT Γ-point phonons, permittivity and Born charges with their ground state (2 atoms, 7×7×7 k-mesh, 7×7×7 k-mesh for the density and further k-points of its own for the field's response): 7 s on 4 vCPUs (AMD EPYC).", "pydefect, finite-size charge corrections, 26 runs: 2 to 3 s each on 4 vCPUs, summing to 54 s.", "Its runs, timed or not, include those on the perfect crystal, and any on an element, but not those behind its hull of competing phases."]}}